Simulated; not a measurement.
{"formula": "KSr4(BO3)3", "space_group": "Ama2", "property": "Seebeck coefficient against doping and temperature", "of": {"carriers": "holes"}, "method": {"name": "Boltzmann equation at a constant relaxation time, on HSE06's bands with spin–orbit coupling, as our own script fitted them to its levels and r²SCAN's", "program": "The DFT code and BoltzTraP2 26.3.1", "known_error": "In our only tests with gaps over 1 eV in r²SCAN, on three oxides and TiCoSb, whose gaps reach 2.2 eV, it fell short of all 14 measured coefficients, typically by a third. Our checks add no k-points between the lines that a note describes, so a value can occasionally be off by several times what they show, above all where many bands cross near an edge, as in a supercell."}, "notes": ["Each mass is that of one parabolic band with as many holes and the same conductivity or Seebeck coefficient.", "The values without an axis are for grains of all orientations side by side.", "While one sign of carrier conducts, the coefficient depends on how the relaxation time changes with energy, and not on its length. The second set of values has scattering in proportion to the density of states, which in doped crystals missed measurements by more, nearly always falling short, and sometimes had the wrong sign.", "The highest power factor is sought among the dopings of 10¹⁷ to 10²¹ per cm³ that give the coefficient the carriers' own sign, and leave the Fermi level within 0.5 eV of the gap.", "Doping only moves the Fermi level in the static crystal's bands, which is crude at 10²¹ per cm³. Phonon drag and polarons are left out, and whether the crystal can be so doped or so heated isn't calculated.", "The remaining notes are on the crystal's structure and ground state.", "The gap in r²SCAN is typically 20 to 30% too narrow, by our tests."], "caution": "Some of these results are doubtful; see the notes after them.", "values": {"net_doping_per_cm3": [1e+18, 1e+19, 1e+20, 1e+21], "seebeck_coefficient_microvolt_per_K": {"300 K": [719, 521, 323, 128], "600 K": [760, 562, 363, 159], "900 K": [778, 580, 381, 178]}, "seebeck_coefficient_with_scattering_by_density_of_states_microvolt_per_K": {"300 K": [674, 476, 279, 95], "600 K": [741, 542, 344, 145], "900 K": [771, 572, 374, 174]}, "seebeck_coefficient_by_axis_microvolt_per_K": {"a": {"300 K": [719, 520, 322, 122], "600 K": [751, 553, 354, 148], "900 K": [765, 567, 368, 162]}, "b": {"300 K": [751, 552, 357, 189], "600 K": [806, 608, 409, 208], "900 K": [811, 613, 414, 209]}, "c": {"300 K": [709, 510, 313, 119], "600 K": [757, 559, 360, 158], "900 K": [790, 591, 392, 193]}}, "conductivity_over_relaxation_time_1e18_per_ohm_m_s": {"300 K": [0.003, 0.03, 0.29, 2.3], "600 K": [0.0016, 0.016, 0.16, 1.4], "900 K": [0.0011, 0.011, 0.11, 0.95]}, "conductivity_over_relaxation_time_by_axis_1e18_per_ohm_m_s": {"a": {"300 K": [0.0058, 0.058, 0.57, 4.6], "600 K": [0.003, 0.03, 0.3, 2.5], "900 K": [0.002, 0.02, 0.19, 1.7]}, "b": {"300 K": [0.00081, 0.0081, 0.079, 0.68], "600 K": [0.00064, 0.0064, 0.063, 0.61], "900 K": [0.00052, 0.0052, 0.052, 0.49]}, "c": {"300 K": [0.0022, 0.022, 0.22, 1.6], "600 K": [0.0012, 0.012, 0.11, 0.96], "900 K": [0.0008, 0.008, 0.079, 0.69]}}, "fermi_level_below_the_valence_band_top_eV": {"300 K": [-0.17, -0.11, -0.05, 0.02], "600 K": [-0.39, -0.27, -0.15, -0.02], "900 K": [-0.62, -0.44, -0.26, -0.07]}, "conductivity_mass_in_electron_masses": {"300 K": [9.5, 9.5, 9.8, 12], "600 K": [18, 18, 18, 21], "900 K": [26, 26, 26, 30]}, "seebeck_mass_in_electron_masses": {"300 K": [5.7, 5.7, 5.7, 4.9], "600 K": [3.9, 3.9, 3.9, 3.3], "900 K": [3.0, 3.0, 3.0, 2.6]}, "highest_power_factor_over_relaxation_time_1e10_W_per_m_K2_s": {"300 K": 4.5, "600 K": 3.7, "900 K": 3.1}, "doping_at_that_power_factor_per_cm3": {"300 K": 5e+20, "600 K": 6e+20, "900 K": 8e+20}, "seebeck_coefficient_at_that_power_factor_microvolt_per_K": {"300 K": 189, "600 K": 201, "900 K": 202}, "gap_of_these_bands_eV": 6.0}, "structure": {"cell": {"a": 11.033, "b": 11.971, "c": 6.89}, "sites": [["K", "4b", 0.25, 0.0832, 0.0024], ["Sr", "4a", 0, 0, 0.4566], ["Sr", "4b", 0.25, 0.3544, 0.2362], ["Sr", "8c", 0.0298, 0.2851, 0.6031], ["B", "4a", 0, 0, 0.8867], ["B", "4b", 0.25, 0.1246, 0.43], ["B", "4b", 0.25, 0.3296, 0.8153], ["O", "4a", 0, 0, 0.0858], ["O", "4b", 0.25, 0.0454, 0.5723], ["O", "4b", 0.25, 0.3541, 0.6206], ["O", "8c", 0.0257, 0.4022, 0.2865], ["O", "8c", 0.1419, 0.1659, 0.3501], ["O", "8c", 0.1419, 0.3132, 0.916]], "relaxed_in": "r²SCAN", "starting_structure": "a measured one from the Crystallography Open Database"}, "ground_state": {"method": "r²SCAN", "program": "dft", "energy_above_hull_meV_per_atom": 0, "magnetic_order": "none"}, "notes_on_the_results": {"notes": ["The holes are so heavy that they may hop rather than move in bands, which the calculation assumes.", "The bands are r²SCAN's, corrected by a fit to HSE06's own levels at 36 k-points. Near the edges the fit misses a point that is left out of it by about 3 meV, on average.", "The bands have a gap of 6.00 eV, against a gap of 4.97 eV in r²SCAN with spin–orbit coupling.", "Within 0.3 eV of their top, the valence bands have maxima at the zone-boundary point k = (0, 1, 0) (one valley) and at the zone-boundary point k = (0.5, 0, 0) (one valley, 0.07 eV lower). Here k is in the reciprocal axes of the conventional cell. Valleys with a barrier of under 15 meV between them count as one. Where two bands cross, the interpolation can make the crossing look like a valley.", "The sums count the calculated bands' states within 1.2 eV of the band edges, with BoltzTraP2's limit on the Fermi function's argument (fd._FD_XMAX) set to 60. For the second set, our script finds the mean squared velocity at each energy in bins of 0.005 meV, on up to eight randomly shifted k-meshes.", "BoltzTraP2 interpolated the bands from 212 k-points that symmetry leaves distinct, and misses further points near the edges by about 1 meV. The crystal's lattice planes lie up to 11.0 Å apart, so each k-point near a band edge was put on a line of 12 across the zone, at right angles to those planes. As a check, the sums were repeated with lines of half as many, and with a Fourier series that is smoother from one line to the next, each time with other random shifts. That changes the given tables of Seebeck coefficients and conductivities by 5% or less, with a coefficient's size taken as at least 86 μV/K and at most 500."]}, "run_times": {"this_property": ["r²SCAN+SOC single point with band energies, 5 runs (34 atoms, 24 k-points): from 23 s (bands at 9 k-points) to 1.9 min (bands at 26 k-points) on 16 vCPUs, summing to 4.8 min.", "Gaussian-process model of a hybrid's correction to the bands, 3 runs: 1 s each on 4 vCPUs (Intel Xeon), summing to 3 s.", "HSE06+SOC single point with band energies, 5 runs (34 atoms, 12 k-points, bands at 6 k-points, light settings): 3.4 to 8.0 min each on 32 vCPUs (Intel Xeon), summing to 24 min.", "r²SCAN+SOC single point with band energies, 2 runs (34 atoms, 24 k-points, bands at 69 k-points): 2.6 to 6.1 min each on 16 vCPUs (Intel Xeon).", "BoltzTraP2, band interpolation and Boltzmann transport, 3 runs (34 atoms, 40 bands): from 25 s (212 irreducible k-points) to 36 s (151 irreducible k-points) on 4 vCPUs (AMD EPYC), summing to 93 s.", "BoltzTraP2, band interpolation and search for valleys (34 atoms, 40 bands, 80 irreducible k-points): 3 s on 4 vCPUs (AMD EPYC).", "Together these used 16 vCPU-hours."]}}